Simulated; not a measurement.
{"formula": "Sr3Pa2MgP6", "space_group": "C2/m", "property": "relaxed structure and formation energy", "method": {"name": "r²SCAN+rVV10", "program": "dft", "known_error": "On compounds of Pa to Cm in our tests, with or without rVV10, it missed over 50 measured formation enthalpies by 0.07 to 0.08 eV per atom and 147 volumes by 2.2% on average. Its competing phases and elements may have used any of our builds. Put on one zero, their energies agreed within 0.13 meV per atom in nine of ten, but about one magnetic run in fifty ended in another state."}, "notes": ["A learned potential took the relaxation's first steps, and DFT finished it. No distortion of lower symmetry was looked for, except any that an order of spins or orbitals brings, so the crystal may be unstable against one.", "The values with spin–orbit coupling rest on a further run, with no atom moved. All the others leave it out. With Pa to Cm we haven't tested the coupling's effect on the formation energy against measurement, and it can differ much between functionals and between programs.", "The hull is built from a list of measured and predicted phases of these elements, in the same method. Most of those were relaxed by a learned potential and then loosely by DFT, which in a few left the potential's cell as it was.", "In our tests the cohesive energies of Th to Cm missed by up to 1 eV per atom.", "A label such as Sr1 counts that element's sites, in the structure's order.", "Our list of phases has no other structure of this formula, so none was compared.", "Few compounds of Pa have been made, so a missing competing phase is likelier than usual.", "Protactinium has no stable isotope, so this crystal is radioactive.", "The gap in r²SCAN+rVV10 is typically 20 to 30% too narrow, by our tests."], "values": {"formation_energy_eV_per_atom": -1.307, "energy_above_hull_meV_per_atom": 46, "cohesive_energy_eV_per_atom": 4.86, "band_gap_eV": 1.18, "gap_is_direct": false, "least_direct_gap_eV": 1.23, "density_g_per_cm3": 5.14, "volume_Å3_per_atom": 25.18, "magnetic_order": "none", "formation_energy_with_spin_orbit_eV_per_atom": -1.319, "band_gap_with_spin_orbit_eV": 1.15, "least_direct_gap_with_spin_orbit_eV": 1.2, "dimensions_of_bonding": 3, "is_polar": false, "nearest_neighbours_Å": {"Pa–P": 2.76, "Mg–P": 2.85, "Sr–P": 3.03}, "neighbours": {"Sr1": "6 P (2 at 3.03 and 4 at 3.11 Å) [SrP₆ octahedron, angles 83 to 97°]", "Sr2": "6 P (2 at 3.05, 2 at 3.08 and 2 at 3.11 Å) [SrP₆ octahedron, angles 82 to 99°]", "Pa": "6 P (2 at 2.76 and 4 at 2.77 Å) [PaP₆ octahedron, angles 84 to 94°]", "Mg": "6 P (2 at 2.85 and 4 at 2.86 Å) [MgP₆ octahedron, angles 84 to 96°]", "P1": "2 Pa at 2.77 Å, 1 Mg at 2.85 Å and 3 Sr (1 at 3.03 and 2 at 3.08 Å)", "P2": "2 Pa at 2.76 and 2.77 Å, 1 Mg at 2.86 Å and 3 Sr (1 at 3.05 and 2 at 3.11 Å)"}, "lowest_mixture_of_other_formulas": [{"formula": "Sr2PaP3", "space_group": "C2/m", "share_of_atoms": 0.625, "formation_energy_eV_per_atom": -1.445, "structure_is_from": "Alexandria"}, {"formula": "SrMg2P2", "space_group": "P-3m1", "share_of_atoms": 0.208, "formation_energy_eV_per_atom": -1.156, "structure_is_by_analogy": true}, {"formula": "PaP2", "space_group": "P4/nmm", "share_of_atoms": 0.094, "formation_energy_eV_per_atom": -1.169, "structure_is_from": "the Materials Project"}, {"formula": "Pa3P4", "space_group": "I-43d", "share_of_atoms": 0.073, "formation_energy_eV_per_atom": -1.364, "structure_is_from": "the Materials Project"}], "energy_above_that_mixture_meV_per_atom": 46}, "structure": {"cell": {"a": 7.113, "b": 12.317, "c": 7.289, "beta": 108.88}, "sites": [["Sr", "2a", 0, 0, 0], ["Sr", "4g", 0, 0.3368, 0], ["Pa", "4h", 0, 0.1674, 0.5], ["Mg", "2d", 0, 0.5, 0.5], ["P", "4i", 0.2285, 0, 0.7147], ["P", "8j", 0.2437, 0.3282, 0.7155]], "relaxed_in": "r²SCAN+rVV10", "before_relaxation": {"source": "a calculated one from the Alexandria database", "space_group": "C2/m", "cell": {"a": 7.146, "b": 12.369, "c": 7.319, "beta": 108.91}, "sites": [["Sr", "2a", 0, 0, 0], ["Sr", "4g", 0, 0.3367, 0], ["Pa", "4h", 0, 0.1673, 0.5], ["Mg", "2d", 0, 0.5, 0.5], ["P", "4i", 0.2271, 0, 0.7141], ["P", "8j", 0.2436, 0.3279, 0.7143]]}}, "notes_on_the_results": {"notes": ["Through its 6 P, each Sr shares edges with 6 Sr, 4 Pa and 2 Mg, and corners with 4 Pa and 2 Mg. Through its 6 P, Pa shares edges with 6 Sr, 3 Pa and 3 Mg, and corners with 6 Sr. Through its 6 P, Mg shares edges with 6 Sr and 6 Pa, and corners with 6 Sr.", "The formation energy is relative to fcc Sr (ferromagnetic in r²SCAN+rVV10, unlike the real metal; the moments lower that metal by about 8 meV per Sr atom), tetragonal Pa, hcp Mg and black P (measured enthalpies usually start from red P or else from white P, which lies higher).", "No moments survive from a start with parallel spins.", "The band gap is indirect, from the zone-boundary point k = (0.5, 0.5, 0) to the zone-boundary point k = (0, 1, 0). The least direct gap lies at the zone-boundary point k = (0, 1, 0). Here k is in the reciprocal axes of the conventional cell."]}, "run_times": {"relaxation_and_ground_state": ["The learned potential PET-MAD, first guess at the structure, which DFT may not use (12 atoms): 16 s on 4 vCPUs (Intel Xeon).", "r²SCAN+rVV10 single point, 2 runs (12 atoms): 11 s (3×3×3 k-mesh) and 23 s (32 k-points, spin-polarised) on 4 vCPUs (Intel Xeon).", "r²SCAN+rVV10 single point (12 atoms, 135 k-points): 11 s on 16 vCPUs (Intel Xeon).", "r²SCAN+rVV10 relaxation (12 atoms, 32 k-points, 5 steps): 8 s on 16 vCPUs (Intel Xeon).", "r²SCAN+rVV10 single point with band energies, 2 runs (12 atoms, 32 k-points): 10 s (bands at 46 k-points) and 13 s (bands at 80 k-points) on 16 vCPUs (Intel Xeon).", "r²SCAN+rVV10 single point with band energies (12 atoms, 32 k-points, bands at 17 k-points): 19 s on 4 vCPUs (Intel Xeon).", "r²SCAN+rVV10+SOC single point with band energies (12 atoms, 3×3×3 k-mesh, bands at 10 k-points): 7 s on 16 vCPUs (AMD EPYC).", "Together these used 18 vCPU-minutes."]}}